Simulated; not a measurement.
{"formula": "C12H16CaK2N12O16", "space_group": "C2/m", "property": "point defect", "of": {"defect": "Ca on K's site"}, "method": {"name": "HSE06 supercell at one k-point, with the atoms held where r²SCAN+rVV10 left them after a search in PBEsol, and corrected for its size", "program": "VASP 6.6.1, with our DFT code for the band gap and the permittivities, and pydefect 0.10.1 for the correction"}, "notes": ["Charges from +1 to −1 were calculated, in a supercell of 118 atoms whose images lie 10.5 Å apart. There, at one mean-value k-point, away from Γ, VASP relaxed ten defect structures with PBEsol, and then, with r²SCAN+rVV10, the best at each charge that the defect held. A relaxation stops, often at its first step in the second functional, once it is predicted to gain under 4 meV more in the first or 8 meV in the second, and that gain is counted. One that runs out of steps may have up to 50 meV left. The size correction (after Kumagai and Oba) uses a static permittivity of 4.0 to 9.0 by axis.", "Only the nearest neighbours are listed, so longer bonds may be left out.", "The remaining notes are on the crystal's structure and ground state.", "The gap in r²SCAN+rVV10 is typically 20 to 30% too narrow, by our tests."], "caution": "Some of these results are doubtful; see the notes after them.", "values": {"host_band_gap_eV": 6.2, "stable_charges": [1, 0], "further_charges_may_be_stable": true, "transition_levels": [{"charges": "+1/0", "above_valence_band_eV": 5.46, "below_conduction_band_eV": 0.74}]}, "structure": {"cell": {"a": 10.487, "b": 16.267, "c": 6.841, "beta": 97.97}, "sites": [["K", "4i", 0.3602, 0, 0.2213], ["Ca", "2a", 0, 0, 0], ["C", "4g", 0, 0.3208, 0], ["C", "4h", 0, 0.3141, 0.5], ["C", "8j", 0.1024, 0.1832, 0.5909], ["C", "8j", 0.1032, 0.1901, 0.0906], ["O", "4g", 0, 0.3962, 0], ["O", "4h", 0, 0.3894, 0.5], ["O", "4i", 0.1058, 0, 0.3318], ["O", "4i", 0.1923, 0, 0.8579], ["O", "8j", 0.1997, 0.1476, 0.676], ["O", "8j", 0.1999, 0.1538, 0.1748], ["N", "4g", 0, 0.1489, 0], ["N", "4h", 0, 0.1414, 0.5], ["N", "8j", 0.1009, 0.2681, 0.59], ["N", "8j", 0.1005, 0.2751, 0.0911], ["H", "8j", 0.0753, 0.0482, 0.398], ["H", "8j", 0.1787, 0.2986, 0.6681], ["H", "8j", 0.1776, 0.306, 0.1687], ["H", "8j", 0.2018, 0.0487, 0.7766]], "relaxed_in": "r²SCAN+rVV10", "starting_structure": "a measured one from the Crystallography Open Database"}, "ground_state": {"method": "r²SCAN+rVV10", "program": "our DFT code", "energy_above_hull_meV_per_atom": 6, "magnetic_order": "none"}, "notes_on_the_results": {"notes": ["VASP then ran HSE06 on two of the defect's structures and on the perfect cell, with the atoms held. Those are the states that were stable in r²SCAN or might become so, and the hybrid hasn't tested any other charge. The valence-band top is the perfect cell's highest level, moved by r²SCAN's step from its k-point to the true top, and the gap of 6.2 eV is HSE06's by our DFT code.", "As the Fermi level rises through the gap, the defect's charge goes from +1 to 0. (+1/0) lies 5.46 eV above the valence-band top and 0.74 eV below the conduction-band bottom. No negative state was found to be stable in the gap (but no starting structure put a second electron into the first one's distortion).", "Counting from the valence-band top, the study from r²SCAN+rVV10's energies, in the same gap, has (+1/0) at 4.61 eV. That study's energy at a charge of 0 isn't plain r²SCAN's, whose self-interaction tends to spread a carrier. The trapped electron's energy is taken from its orbital, as calculated in the same structure without that carrier.", "At a charge of +1, it has 8 O at 2.43 to 2.94 Å and 4 H at 3.06 to 3.42 Å, where K had 8 O at 2.81 to 3.01 Å and 4 H at 3.35 to 3.40 Å. At a charge of 0, with one unpaired electron and 57% of the atoms' spin on one C, it has 7 O at 2.20 to 3.08 Å and 3 H at 3.01 to 3.21 Å, where K had 8 O at 2.81 to 3.01 Å and 4 H at 3.35 to 3.40 Å (of which 1 O is now 3.18 Å away and 1 H is now 3.63 Å away), and lies 0.3 Å off the site.", "With self-interaction taken out, the study in r²SCAN traps an electron 1.59 eV from the conduction-band bottom, at a charge of 0. Methods can differ by half an eV or more on such a carrier, even on one structure.", "At a charge of −1 the extra electrons spread widely from each of the search's usual starting structures that settled in PBEsol, whose conduction band lies too low. So four distorted starting structures were relaxed again at a k-point where that band lies 0.12 eV higher. None gave a settled structure with those electrons localised in the gap. A DX centre isn't ruled out.", "HSE06 often makes so wide a gap too narrow, by a few tenths of an eV or, in the widest, by over 2 eV, so levels may lie further from one edge or both than is given, and one just inside the true gap may be missed."], "on_the_method": {"known_error": "This sort of defect wasn't checked systematically, but donors' levels deeper than 0.1 eV were 0.3 eV from measured ones on average, and anion vacancies' 0.5 eV."}}, "run_times": {"this_property": ["Our DFT code, r²SCAN single point, 2 runs (59 atoms): 14 s (24 k-points) and 21 s (80 k-points) on 16 vCPUs (AMD EPYC).", "Our DFT code, r²SCAN single point with band energies, 3 runs (59 atoms): from 17 s (24 k-points, bands at 32 k-points) to 23 s (36 k-points, bands at 4 k-points) on 16 vCPUs, summing to 62 s.", "Our DFT code, HSE06 single point with band energies (59 atoms, 12 k-points, bands at 3 k-points): 5.1 min on 16 vCPUs (Intel Xeon).", "Our DFT code, r²SCAN DFPT Γ-point phonons, permittivity and Born charges with their ground state (59 atoms, 24 k-points, further k-points of its own for the field's response): 4.2 min on 16 vCPUs (Intel Xeon).", "pydefect, finite-size charge corrections, 18 runs: 2 to 6 s each on 4 vCPUs, summing to 59 s.", "Its runs, timed or not, include those on the perfect crystal, and the semilocal search for the defect's structures."]}}